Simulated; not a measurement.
{"material": "amorphous La₂O₃", "defect": "Nb in place of La", "method": "These results are calculated by density functional theory, in the hybrid HSE06 unless a key names another functional. The film is modelled by 6 periodic cells, with no surface, which were chosen from 9 for a low energy and a wide gap. First the learned potential PET-MAD-S 1.6 quenched them from the melt at about 400 K/ps, with springs to keep hot anions from pairing. r²SCAN then aged each by keeping whichever of over 100 local disturbances lowered it, and r²SCAN+rVV10 relaxed it to zero stress. Plain r²SCAN then relaxed its atoms once more. Each site is a random La atom of a cell. The film only relaxes about the defect, and isn't melted or annealed with it, so an impurity that was there during growth may be bonded otherwise. Our plane-wave PAW DFT code relaxed each charge at fixed volume and spin, first in r²SCAN (500 eV) from distorted starts and from the neighbouring charges' structures, and then in HSE06 (450 eV) from the best of those, at Γ. Spin–orbit coupling and zero-point motion are left out. Charged cells have Kumagai and Oba's correction, and vertical levels that of Gake et al., both in our own code, with the film's dielectric constants from perturbation theory in r²SCAN, at Γ in one to three of its cells.", "known_error": "In our tests, mostly on vacancies, H and main-group guests in oxides and nitrides, a site's thermodynamic level in HSE06 moved by 0.05 eV in VASP at the same structures (root mean square), by 0.2 in a cell four times as large, and by 0.2 with 60% more starts, which moved a mean of six sites by 0.1. Most hardly moved, and a few by 1 eV or more. Those starts moved HSE06's vertical levels by 0.4 eV, and formation energies in both HSE06 and r²SCAN by 0.2, apart from two sites in Si₃N₄. Where we compared them, HSE06's gaps of such cells lay from about 1.5 eV under measured ones (SiO₂ and AlN) to about 1 over (Nb₂O₅), so whether a level near an edge is in a real film's gap isn't settled.", "check_against_measurements": "In HSE06, eleven vertical levels in amorphous oxides were 0.9 eV from measured absorption, photoemission and detrapping energies (root mean square), which misses our bar of 0.6, though an absorption also has the attraction that these leave out. The error in a change was 1.2 eV, against 2.1 for predicting none. HSE06's thermodynamic levels in two silicate glasses failed against redox potentials in melts: under 80% of pairs were in order, and changes were worse than predicting none. A melt compensates each charge and these cells don't, and the errors follow the defect's charge, by about 1 eV for each unit.", "definitions": "A level is the Fermi level at which two relaxed charges are equal in energy, whatever barrier lies between them. A vertical level keeps the atoms of its first charge, and has no attraction between electron and hole. Each method's edges are its own highest filled and lowest empty levels of the same cell with nothing added. They can be tail states, and they and the film's own traps can lie on the miscoordinated atoms that a fast quench leaves. U is the level at which a charge gains an electron less that at which it loses one. It is given only at sites where every carrier is on or beside the defect, and the spin on the Nb changes in both steps with no bond between anions made or broken, so its mean needn't be the difference of the mean levels. A carrier counts as spread if under about half of it lies in a sphere of 15 atoms' volume. So small a cell can't hold a shallow, hydrogen-like state. A state with no unpaired electron is spin-restricted. Each method has its own state of each charge, which is the lowest that it found, except that one with a spread carrier has to be 0.7 eV lower to count, and one with a carrier trapped elsewhere 0.5 eV. Charges that weren't tried can be lower, as the film itself can trap further carriers. A bond is any contact within 0.45 Å of the covalent radii's sum that no third atom bridges at over 80°. Formation energies have the Fermi level at the method's own valence edge, and exchange atoms with bcc Nb and double hcp La. They leave out what the glass itself gained, where undoing the defect shows a gain. If the Nb held all the change, its formal valence would be the charge plus 3. An atom's spin or share is that in its Voronoi cell.", "charges_tried": ["+2", "+1", "0", "−1"], "site": "3 of 6", "place_angstrom": [7.29, 0.26, 8.06], "bonds_of_the_La_that_was_there_in_r2scan": "O at 2.38, O at 2.42, O at 2.43, O at 2.45, O at 2.45, O at 2.55 Å", "the_host_cells_atoms_by_number_of_bonds_in_r2scan": {"La": {"5": 4, "6": 26, "7": 11, "8": 1}, "O": {"3": 3, "4": 49, "5": 10, "6": 1}}, "structure_before_relaxing_made_from_the_r2scan_host": {"lattice_angstrom": [[12.016, 0.162, -0.108], [0.164, 12.496, -0.089], [-0.107, -0.09, 12.37]], "positions_angstrom": {"La1": [8.09, 1.04, 2.44], "La2": [10.42, 8.41, 5.29], "La3": [-0.1, 2.39, 2.33], "La4": [3.98, 11.62, 10.92], "La5": [6.99, 3.82, 8.95], "La6": [6.84, 1.63, 11.67], "La7": [10.46, 0.33, 5.22], "La8": [6.87, 6.96, 11.58], "La9": [8.24, 8.17, 2.29], "La10": [6.95, 2.65, 5.37], "La11": [9.88, 7.03, 9.17], "La12": [1.73, 8.96, 7.64], "La13": [0.61, 5.46, 6.5], "La14": [4.09, 5.59, 7.23], "La15": [5.44, 10.59, 2.0], "La16": [4.31, 4.54, 11.42], "La17": [10.5, 10.83, 1.85], "La18": [5.06, 8.24, 4.88], "La19": [2.74, 5.06, 3.24], "La20": [1.53, 2.1, 5.25], "La21": [10.28, 0.56, 11.14], "La22": [1.36, 2.12, 11.33], "La23": [0.82, 9.83, 11.17], "La24": [10.09, 4.97, 3.71], "La25": [1.81, 8.53, 3.94], "La26": [10.39, 3.1, 8.25], "La27": [10.23, 10.38, 8.37], "La28": [7.69, 10.49, 11.68], "La29": [0.91, -0.04, 8.38], "La30": [6.61, 9.13, 8.41], "La31": [4.17, 1.62, 1.96], "La32": [3.94, 2.12, 8.11], "La33": [3.46, 7.8, 0.71], "La34": [1.84, 11.6, 1.88], "La35": [6.62, 4.45, 1.97], "La36": [7.77, 6.21, 6.21], "La37": [7.89, 10.69, 4.97], "La38": [4.38, 11.75, 5.57], "La39": [9.56, 4.2, 12.11], "La40": [11.58, 7.22, 1.03], "La41": [1.01, 6.06, 10.17], "O42": [9.82, 9.05, 0.65], "O43": [1.26, 7.61, 11.94], "O44": [11.86, 8.51, 9.18], "O45": [8.92, 2.59, 10.29], "O46": [5.72, 7.41, 7.06], "O47": [6.34, 10.86, 6.94], "O48": [0.58, 9.56, 2.28], "O49": [10.22, 6.06, 5.81], "O50": [6.15, 2.35, 3.12], "O51": [3.91, 8.79, 2.81], "O52": [0.32, 0.38, 3.64], "O53": [2.62, 3.73, 6.58], "O54": [11.26, 2.4, 12.38], "O55": [11.62, 11.53, 9.78], "O56": [3.37, 6.47, 4.98], "O57": [8.02, 0.51, 4.67], "O58": [4.53, 4.22, 9.1], "O59": [2.13, 6.62, 8.14], "O60": [2.72, 0.95, 9.76], "O61": [5.93, 1.59, 9.54], "O62": [8.09, 8.43, 10.17], "O63": [5.25, 2.86, 0.33], "O64": [6.81, 4.64, 11.18], "O65": [5.87, 10.48, 10.16], "O66": [5.72, 10.38, 4.26], "O67": [11.59, 5.16, 8.44], "O68": [8.32, 2.35, 7.31], "O69": [7.88, 10.73, 2.4], "O70": [11.08, 4.86, 1.6], "O71": [0.34, 4.13, 4.52], "O72": [11.8, 1.82, 9.55], "O73": [8.12, 6.11, 1.14], "O74": [1.67, 6.81, 2.33], "O75": [3.26, 9.58, 5.79], "O76": [7.74, 4.77, 4.2], "O77": [6.17, 4.46, 6.73], "O78": [0.59, 7.74, 5.82], "O79": [8.89, 12.37, 12.69], "O80": [10.71, 6.13, 11.22], "O81": [5.46, 1.21, 6.56], "O82": [3.86, 12.18, 3.16], "O83": [8.54, 5.4, 8.36], "O84": [1.99, 4.29, 11.29], "O85": [2.57, 0.61, 6.73], "O86": [9.27, 11.73, 6.82], "O87": [14.35, 10.63, 9.37], "O88": [2.57, 0.74, 0.43], "O89": [5.75, -0.14, 0.42], "O90": [3.02, 10.16, 12.54], "O91": [4.43, 5.47, 1.65], "O92": [7.6, 8.12, 4.58], "O93": [12.02, 11.83, 0.25], "O94": [8.65, 11.66, 9.81], "O95": [4.6, 6.82, 11.29], "O96": [10.21, 10.54, 4.2], "O97": [9.96, 2.22, 3.42], "O98": [6.44, 8.77, 0.72], "O99": [10.35, 7.37, 3.17], "O100": [0.09, 10.6, 7.09], "O101": [2.34, 2.74, 2.95], "O102": [8.15, 2.97, 0.99], "O103": [11.69, 1.76, 6.62], "O104": [8.92, 8.48, 7.31], "Nb105": [7.29, 0.26, 8.06]}}, "gap_in_hse06_ev": 4.67, "gap_in_r2scan_ev": 3.67, "levels": [{"charges": "+2/+1", "above_valence_edge_in_hse06_ev": 3.88, "below_conduction_edge_in_hse06_ev": 0.79, "above_valence_edge_in_r2scan_ev": 3.17}, {"charges": "+1/0", "above_valence_edge_in_hse06_ev": 4.14, "below_conduction_edge_in_hse06_ev": 0.52, "above_valence_edge_in_r2scan_ev": 3.31}, {"charges": "0/−1", "above_valence_edge_in_hse06_ev": 4.27, "below_conduction_edge_in_hse06_ev": 0.4, "above_valence_edge_in_r2scan_ev": 3.45}], "vertical_levels": [{"from_charge": "+1", "to_charge": "+2", "above_valence_edge_in_hse06_ev": 2.7, "below_conduction_edge_in_hse06_ev": 1.97}, {"from_charge": "0", "to_charge": "+1", "above_valence_edge_in_hse06_ev": 2.52, "below_conduction_edge_in_hse06_ev": 2.14}, {"from_charge": "−1", "to_charge": "0", "above_valence_edge_in_hse06_ev": 3.08, "below_conduction_edge_in_hse06_ev": 1.58}], "u_by_charge_in_hse06_ev": {"+1": 0.26, "0": 0.12}, "states_in_hse06": [{"charge": "+2", "unpaired_electrons": 0, "lowest_of_the_charges_tried_at_fermi_levels": "below 3.88 eV", "formation_energy_in_r2scan_ev": -2.75, "correction_included_in_hse06_ev": 0.09, "bonds_of_the_added_Nb": "O at 1.88, O at 1.89, O at 1.95, O at 2.00, O at 2.00 Å", "other_minima": [{"uncorrected_energy_over_this_in_hse06_ev": 0.16, "unpaired_electrons": 0}], "unpaired_electrons_tried_in_either_method": [0], "starts": {"HSE06": 3, "r²SCAN": 12}, "largest_force_ev_per_angstrom": 0.036, "relaxed_positions_of_atoms_that_moved_over_0.15_angstrom": {"La1": [8.36, 1.16, 2.39], "La3": [0.14, 2.44, 2.23], "La4": [4.08, 11.38, 10.72], "La6": [6.78, 1.39, 11.6], "La7": [10.7, 0.1, 5.3], "La10": [6.94, 2.49, 5.36], "La16": [4.34, 4.4, 11.49], "La20": [1.46, 2.23, 5.4], "La30": [6.75, 9.11, 8.32], "La31": [4.12, 1.9, 2.03], "La33": [3.31, 8.0, 0.69], "La35": [6.74, 4.39, 2.12], "La37": [7.9, 10.89, 4.93], "La38": [4.17, 11.86, 5.37], "O47": [6.54, 11.35, 7.27], "O50": [6.33, 2.2, 3.05], "O53": [2.6, 3.75, 6.74], "O56": [3.51, 6.44, 5.04], "O57": [8.37, 0.59, 4.63], "O58": [4.59, 4.04, 9.14], "O61": [6.16, 1.2, 9.23], "O63": [4.91, 2.33, -0.15], "O65": [5.79, 10.04, 10.12], "O66": [5.72, 10.47, 4.43], "O68": [8.12, 1.9, 7.5], "O71": [0.43, 4.28, 4.58], "O81": [5.23, 1.25, 6.19], "O82": [3.9, 12.22, 3.01], "O83": [8.6, 5.2, 8.29], "O86": [9.11, 11.88, 6.95], "O88": [2.04, 1.27, 0.95], "O89": [5.83, -0.53, 0.1], "O90": [2.89, 10.27, 12.44], "O91": [4.43, 4.49, 1.88], "O94": [8.41, 11.84, 9.57], "O95": [4.56, 6.69, 11.72], "O97": [10.08, 2.5, 3.12], "O98": [6.57, 8.87, 0.71], "O100": [-0.03, 10.75, 7.0], "O101": [2.43, 2.77, 3.33], "O102": [7.99, 2.9, 0.82], "Nb105": [7.48, 0.17, 8.14]}}, {"charge": "+1", "unpaired_electrons": 1, "carriers": "on or beside the defect", "lowest_of_the_charges_tried_at_fermi_levels": "above 3.88 eV and below 4.14 eV", "formation_energy_in_r2scan_ev": 0.42, "correction_included_in_hse06_ev": -0.01, "bonds_of_the_added_Nb": "O at 1.97, O at 2.00, O at 2.04, O at 2.08, O at 2.16, O at 2.56 Å", "atoms_with_most_spin": [{"atom": "Nb105", "spin": 0.72}], "other_minima": [{"uncorrected_energy_over_this_in_hse06_ev": -0.07, "unpaired_electrons": 1, "carriers": "some trapped elsewhere in the film"}, {"uncorrected_energy_over_this_in_hse06_ev": 0.11, "unpaired_electrons": 1}], "unpaired_electrons_tried_in_either_method": [1], "starts": {"HSE06": 4, "r²SCAN": 16}, "largest_force_ev_per_angstrom": 0.03, "relaxed_positions_of_atoms_that_moved_over_0.15_angstrom": {"La1": [8.34, 1.17, 2.34], "La3": [0.12, 2.45, 2.22], "La4": [4.06, 11.34, 10.7], "La6": [6.73, 1.38, 11.57], "La7": [10.69, 0.03, 5.35], "La10": [7.03, 2.47, 5.39], "La20": [1.45, 2.2, 5.39], "La23": [0.67, 9.87, 11.12], "La31": [4.11, 1.9, 2.04], "La32": [4.02, 1.99, 8.1], "La33": [3.28, 8.02, 0.69], "La35": [6.74, 4.4, 2.15], "La37": [7.88, 10.93, 4.92], "La38": [4.25, 11.8, 5.45], "O47": [6.42, 11.14, 7.22], "O48": [0.61, 9.68, 2.41], "O50": [6.31, 2.19, 3.1], "O55": [11.46, 11.55, 9.74], "O57": [8.45, 0.63, 4.57], "O58": [4.57, 4.06, 9.14], "O61": [6.06, 1.27, 9.28], "O63": [4.86, 2.34, -0.14], "O65": [5.7, 9.9, 10.18], "O68": [8.14, 1.92, 7.54], "O76": [7.81, 4.65, 4.27], "O77": [6.21, 4.32, 6.76], "O79": [8.81, 12.35, 12.53], "O81": [5.49, 1.09, 6.42], "O83": [8.6, 5.19, 8.27], "O86": [9.1, 11.78, 6.84], "O87": [14.22, 10.59, 9.3], "O88": [2.03, 1.27, 0.95], "O89": [5.8, -0.53, 0.06], "O90": [2.87, 10.28, 12.43], "O91": [4.43, 4.49, 1.91], "O94": [8.28, 11.7, 9.49], "O95": [4.54, 6.69, 11.75], "O96": [10.13, 10.42, 4.22], "O97": [10.03, 2.59, 2.99], "O98": [6.57, 8.88, 0.73], "O100": [-0.06, 10.74, 7.0], "O101": [2.43, 2.77, 3.34], "O102": [7.92, 2.92, 0.8]}}, {"charge": "0", "unpaired_electrons": 0, "carriers": "on or beside the defect", "lowest_of_the_charges_tried_at_fermi_levels": "above 4.14 eV and below 4.27 eV", "formation_energy_in_r2scan_ev": 3.73, "bonds_of_the_added_Nb": "O at 1.92, O at 1.96, O at 1.99, O at 2.00 Å", "other_minima": [{"uncorrected_energy_over_this_in_hse06_ev": -0.25, "unpaired_electrons": 2, "carriers": "some trapped elsewhere in the film"}, {"uncorrected_energy_over_this_in_hse06_ev": 0.02, "unpaired_electrons": 2, "carriers": "some trapped elsewhere in the film"}, {"uncorrected_energy_over_this_in_hse06_ev": 0.08, "unpaired_electrons": 2}, {"uncorrected_energy_over_this_in_hse06_ev": 0.17, "unpaired_electrons": 0}, {"uncorrected_energy_over_this_in_hse06_ev": 0.59, "unpaired_electrons": 0}], "unpaired_electrons_tried_in_either_method": [0, 2], "starts": {"HSE06": 7, "r²SCAN": 24}, "largest_force_ev_per_angstrom": 0.009, "relaxed_positions_of_atoms_that_moved_over_0.15_angstrom": {"La1": [8.34, 1.14, 2.43], "La3": [0.12, 2.41, 2.26], "La4": [4.23, 11.28, 10.56], "La5": [7.1, 4.02, 9.01], "La6": [6.75, 1.34, 11.54], "La7": [10.73, 0.02, 5.31], "La10": [7.07, 2.53, 5.5], "La16": [4.33, 4.36, 11.53], "La20": [1.51, 2.22, 5.45], "La28": [7.8, 10.33, 11.69], "La30": [6.79, 8.9, 8.33], "La31": [4.14, 1.89, 2.1], "La32": [4.07, 1.92, 8.13], "La33": [3.34, 8.01, 0.64], "La35": [6.75, 4.36, 2.04], "La36": [7.72, 6.01, 6.17], "La37": [7.85, 10.86, 4.94], "La38": [4.28, 11.81, 5.45], "O45": [9.02, 2.9, 10.14], "O46": [5.66, 7.34, 6.92], "O47": [6.2, 10.98, 7.09], "O50": [6.36, 2.23, 3.12], "O53": [2.5, 3.77, 6.8], "O57": [8.44, 0.59, 4.7], "O58": [4.68, 3.96, 9.18], "O60": [2.75, 0.8, 9.8], "O61": [5.71, 0.56, 9.41], "O62": [8.6, 8.85, 10.05], "O63": [4.93, 2.3, -0.09], "O64": [6.68, 4.62, 11.27], "O65": [5.78, 9.62, 10.22], "O68": [8.58, 3.65, 7.12], "O69": [7.85, 10.86, 2.51], "O70": [11.22, 4.91, 1.59], "O71": [0.41, 4.25, 4.61], "O74": [1.78, 6.84, 2.21], "O77": [6.02, 4.38, 6.67], "O81": [5.31, 1.24, 6.26], "O82": [3.94, 12.22, 3.0], "O83": [7.64, 6.27, 8.96], "O86": [8.82, 11.89, 7.09], "O88": [2.04, 1.29, 1.02], "O89": [5.88, -0.55, 0.01], "O90": [2.95, 10.28, 12.4], "O91": [4.42, 4.49, 1.88], "O94": [8.42, 12.09, 9.83], "O95": [4.61, 6.65, 11.72], "O97": [10.05, 2.56, 3.1], "O98": [6.64, 8.82, 0.7], "O100": [-0.14, 10.74, 7.0], "O101": [2.44, 2.76, 3.38], "O102": [8.01, 2.83, 0.78], "Nb105": [7.14, -0.31, 8.31]}}, {"charge": "−1", "unpaired_electrons": 1, "carriers": "on or beside the defect", "lowest_of_the_charges_tried_at_fermi_levels": "above 4.27 eV", "formation_energy_in_r2scan_ev": 7.18, "correction_included_in_hse06_ev": 0.14, "bonds_of_the_added_Nb": "O at 1.94, O at 1.99, O at 2.08, O at 2.14, La at 3.69, La at 4.07 Å", "atoms_with_most_spin": [{"atom": "Nb105", "spin": 0.73}], "other_minima": [{"uncorrected_energy_over_this_in_hse06_ev": -0.23, "unpaired_electrons": 1, "carriers": "some trapped elsewhere in the film"}, {"uncorrected_energy_over_this_in_hse06_ev": -0.17, "unpaired_electrons": 3, "carriers": "some trapped elsewhere in the film"}, {"uncorrected_energy_over_this_in_hse06_ev": -0.11, "unpaired_electrons": 3, "carriers": "some trapped elsewhere in the film"}, {"uncorrected_energy_over_this_in_hse06_ev": 0.09, "unpaired_electrons": 1}], "unpaired_electrons_tried_in_either_method": [1, 3], "starts": {"HSE06": 5, "r²SCAN": 25}, "largest_force_ev_per_angstrom": 0.025, "relaxed_positions_of_atoms_that_moved_over_0.15_angstrom": {"La1": [8.25, 1.31, 2.4], "La2": [10.45, 8.56, 5.34], "La3": [0.12, 2.36, 2.18], "La4": [4.25, 11.06, 10.15], "La5": [7.17, 4.09, 9.14], "La6": [6.55, 1.2, 11.56], "La7": [10.83, 0.02, 5.31], "La8": [6.55, 7.25, 11.16], "La9": [8.31, 7.96, 2.26], "La10": [7.27, 2.47, 5.69], "La11": [9.89, 7.0, 9.39], "La13": [0.51, 5.64, 6.64], "La15": [5.6, 10.7, 2.05], "La16": [4.48, 4.38, 11.71], "La17": [10.56, 10.99, 1.85], "La18": [4.97, 7.93, 4.58], "La19": [2.35, 5.05, 3.14], "La20": [1.58, 2.29, 5.54], "La22": [1.65, 2.05, 11.33], "La23": [0.62, 9.92, 11.07], "La24": [10.28, 5.07, 3.67], "La26": [10.55, 3.08, 8.33], "La27": [9.95, 10.44, 8.37], "La28": [7.91, 10.35, 11.62], "La30": [6.56, 9.01, 8.04], "La31": [4.17, 1.95, 2.16], "La32": [4.15, 1.89, 8.21], "La33": [3.27, 8.14, 0.55], "La34": [1.97, 11.63, 1.72], "La35": [6.76, 4.57, 2.55], "La36": [7.73, 5.91, 6.2], "La37": [7.88, 11.2, 5.03], "La38": [4.28, 11.42, 5.84], "La39": [9.42, 4.06, 12.41], "La41": [1.1, 5.96, 10.23], "O42": [9.76, 9.2, 0.69], "O43": [1.1, 7.7, 11.78], "O44": [11.56, 8.51, 8.85], "O45": [9.05, 2.95, 10.26], "O46": [5.65, 7.26, 6.7], "O47": [4.65, 10.35, 7.85], "O48": [0.6, 9.72, 2.26], "O49": [10.12, 6.3, 5.93], "O50": [6.29, 2.35, 3.41], "O51": [3.88, 9.0, 2.64], "O52": [-0.05, 0.24, 3.4], "O53": [2.61, 3.66, 6.99], "O54": [11.35, 2.53, 12.28], "O55": [11.39, 11.58, 9.68], "O56": [3.2, 6.28, 4.94], "O57": [8.75, 0.89, 4.65], "O58": [4.8, 3.85, 9.33], "O60": [2.77, 0.75, 9.69], "O61": [5.61, 0.43, 9.46], "O62": [8.68, 8.97, 9.82], "O63": [4.61, 2.18, -0.17], "O64": [6.81, 4.99, 11.31], "O65": [5.89, 9.33, 10.23], "O66": [5.87, 10.12, 4.61], "O68": [8.65, 3.8, 7.29], "O69": [7.68, 11.37, 2.69], "O70": [11.97, 5.05, 1.93], "O71": [0.34, 4.23, 4.84], "O72": [11.97, 1.76, 9.63], "O73": [8.67, 5.81, 1.62], "O74": [1.86, 7.02, 2.07], "O75": [2.91, 9.57, 5.55], "O76": [8.08, 4.38, 4.46], "O77": [5.99, 4.24, 6.72], "O80": [10.64, 6.09, 11.37], "O81": [5.92, 0.58, 6.62], "O82": [4.04, 12.21, 2.84], "O83": [7.61, 6.42, 8.78], "O84": [2.18, 4.27, 11.2], "O86": [8.92, 12.28, 7.12], "O87": [14.08, 10.57, 9.23], "O88": [2.02, 1.3, 1.07], "O89": [5.92, -0.71, -0.05], "O90": [2.8, 10.28, 12.21], "O91": [4.4, 4.5, 1.91], "O92": [6.85, 6.87, 3.79], "O94": [8.4, 12.08, 9.92], "O95": [4.41, 6.73, 11.53], "O96": [10.01, 10.55, 4.19], "O97": [9.89, 3.03, 2.37], "O98": [6.76, 8.76, 0.72], "O99": [10.47, 7.49, 3.21], "O100": [-0.17, 10.68, 6.87], "O101": [2.39, 2.75, 3.42], "O102": [7.52, 2.87, 0.78], "O104": [8.54, 9.22, 6.58], "Nb105": [7.18, 0.11, 8.29]}}]}